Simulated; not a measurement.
{"formula": "Ni2ZrAl", "space_group": "Fm-3m", "property": "surface energy and work function", "of": {"face": "(1 0 0)", "terminations": ["2 Ni, with ZrAl at 1.52 Å beneath it as cut", "ZrAl, with 2 Ni at 1.52 Å beneath it as cut"]}, "method": {"name": "r²SCAN on a slab", "program": "dft", "known_error": "In our r²SCAN tests, work functions were 0.2 eV too low on average and up to 0.7 (37 faces of 16 crystals), and five elements' mean surface energies within 21% of measurement; compounds' are untested."}, "notes": ["The slab has no spin, so any moment that Ni would take up at the face is left out.", "The surface stress is rough: in our test on one face of a metal, it went from 0.8 to 1.9 N/m with the mesh and the thickness.", "The cut breaks 21.6 Ni–Al (2.63 Å), 21.6 Ni–Zr (2.63 Å), 10.8 Ni–Ni (3.04 Å) and 10.8 Zr–Al (3.04 Å) bonds per nm², for the two new faces together.", "The slab's two sides differ, so its energy and stress are their means, and any pair of numbers is in the order of the terminations.", "The slab is bare and stoichiometric. A learned potential (PET-OMat) chose its cut and starting positions, from which r²SCAN relaxed it, with its middle held. A reconstruction may have been missed, and no other thickness was tried.", "The remaining notes are on the crystal's structure and ground state.", "A real form can lie above another if it is made at high pressure or temperature. DFT can also misrank two forms, as r²SCAN puts rutile above anatase, and hcp Co above bcc."], "caution": "The crystal's structure or ground state is in some doubt; see the notes after the results.", "values": {"mean_surface_energy_J_per_m2": 2.29, "work_function_eV": [4.48, 3.82], "mean_tensile_surface_stress_averaged_over_directions_N_per_m": 2.7, "outer_atoms_move_out_from_slab_middle_A": [{"Ni": -0.17}, {"Zr": 0.03, "Al": -0.11}]}, "structure": {"cell": {"a": 6.083}, "sites": [["Ni", "8c", 0.25, 0.25, 0.25], ["Zr", "4a", 0, 0, 0], ["Al", "4b", 0.5, 0.5, 0.5]], "relaxed_in": "r²SCAN", "starting_structure": "a calculated one from the Materials Project", "slab": {"atoms": 20, "thickness_A": 15.2, "surface_cell": {"a": 4.3, "b": 4.3, "gamma": 90.0}}}, "ground_state": {"method": "r²SCAN", "program": "dft", "energy_above_hull_meV_per_atom": 31, "magnetic_order": "none"}, "notes_on_the_results": {"notes": ["Another cut of this face gives 2.33 J/m².", "The remaining notes are on the crystal's structure and ground state.", "The crystal lies 31 meV per atom above another structure of this formula, one from OQMD in space group P6_3/mmc."]}, "run_times": {"this_property": ["The learned potential PET-OMat, first guess at the structure, which DFT may not use (4 atoms): 14 s on 4 vCPUs (AMD EPYC).", "The learned potential PET-OMat, screening and relaxations of candidate slabs, 3 runs (at most 112 atoms): from 24 s (1 face) to 83 s (8 faces) on 16 vCPUs (Intel Xeon), summing to 2.3 min.", "r²SCAN relaxation in a fixed cell, 4 runs (cell with vacuum): from 13 s (16 atoms, 81 k-points, 5 steps) to 43 s (40 atoms, 36 k-points, 4 steps) on 16 vCPUs (AMD EPYC), summing to 1.7 min.", "r²SCAN single point, 3 runs (cell with vacuum): from 18 s (20 atoms, 169 k-points) to 53 s (40 atoms, 81 k-points) on 16 vCPUs (AMD EPYC), summing to 97 s.", "r²SCAN single point, 5 runs: from 23 s (4 atoms, 3,211 k-points) to 56 s (4 atoms, 3,627 k-points) on 4 vCPUs (AMD EPYC), summing to 3.1 min.", "Together these used 1.7 vCPU-hours.", "These runs were for 4 cuts of its faces together."]}}